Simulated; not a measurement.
{"fragment": "Mo(PhMe)2", "formula": "MoC14H16", "covered_by": "NH*, 16 in the cell, or 9.1 a nm²", "abbreviations": {"PhMe": "toluene, C7H8"}, "face": "Mo(110)", "about": "Part of a network of reactions for the thermal atomic layer deposition of Mo on itself. The slab was cut from the crystal at rev-vdW-DF2's lattice (a = 3.149 Å), and is 6.7 Å thick, with its lowest 50% of atoms held. In rev-vdW-DF2's tests of this slab with Cl, CO and an adatom, a finer k-mesh than the energies' moved an energy of adsorption by up to 0.03 eV (1.5%), a wider cell (where the site was the same) by 0.02 eV (0.8%), and more held layers by 0.02 eV (0.9%), where the percentages are of those energies' mean size. ", "method": "Plane-wave PAW DFT in our DFT code. rev-vdW-DF2 made the structures and vibrations, from starts that learned potentials proposed, and r²SCAN+rVV10, optB88-vdW and RPBE are single points on those structures. optB88-vdW is close kin to rev-vdW-DF2, so their agreement shows little. RPBE has no dispersion, so it binds large fragments too weakly, to the slab and to each other. A star marks what is adsorbed. Energies are electronic, with no zero-point energy unless they say so. PET-MAD ran with D3 dispersion. The slab is Mo100, with its lowest 50 atoms held, in a cell of 1.75 nm² by 27.5 Å, with a dipole correction. Its k-mesh is 2×2 shifted for structures and 3×3 for energies, which are extrapolated from a Gaussian smearing of 0.2 eV. Each energy had a search for lower electronic states. rev-vdW-DF2's also tested for a magnet, and the other methods have spin only where it found one. In a bond or a structure the slab's atoms are marked (s) and the layer's (l), and z is from the slab's highest atom under the layer alone. Atoms count as bonded within 1.22 times the sum of their covalent radii plus 0.1 Å, and hollows of different stacking aren't told apart. Wavenumbers are with the slab held still, so by the reduced mass the stretch of a bond to one of its atoms is too low, by up to about half where that atom is much the lighter. The layer is held still too, so the stretch of a heavy atom's bond to one of its light atoms can be several times too low. The layer's copies are spectators, and whatever the equation names is added to them. Every structure has that same count, which stay whole on the slab but are arranged anew, and its energy is taken against the layer alone, as its own search arranged it, which needn't be the lowest way. What is added can squeeze the spectators into the rest of a small cell, which can cost more than on a wide face at this coverage. Only a metal atom that is added, bare or in a complex, may bond to spectators, and not if one of its ligands is their like. Any other bond to one counts as another species, and so as another step. Whether such a layer would form, or last at a process's temperature, isn't tested here.", "the_layer_alone_in_rev-vdW-DF2": {"copies_by_their_bonds": {"N to 3 Mo": 11, "N to 4 Mo": 5}}, "known_errors": ["Against 9 binding energies of H, O and small molecules on Ru, Rh and Ir, derived from measurements, the mean absolute error was 0.33 eV (29% of the mean size) in rev-vdW-DF2, 0.49 (43%) in r²SCAN+rVV10, 0.33 (29%) in optB88-vdW and 0.29 (25%) in RPBE. In rev-vdW-DF2, all of them were too strong. RPBE's error is mostly that of NH₃ and two alkanes, which it binds too weakly or not at all. In rev-vdW-DF2, 7 differences between them of over 0.2 eV (0.61 on average) were 25% off, and 100% had the right sign. So rev-vdW-DF2 missed our pass mark (0.2 eV and 25%, with differences under 50% off and 85% right in sign). Trends between faces are barely tested. No measured case had a halogen, a precursor or a large ligand, or was on Mo or a compound.", "In all 26 whole reactions that were checked against tabulated enthalpies (of metal halides, carbonyls and RuO₄), all four methods put the way from the gaseous precursor to the film too far uphill, by a mean 1.6 to 1.9 eV a molecule (47% to 57% of the mean size). Their spread doesn't show this error, and how it's shared among the steps is unknown.", "That check is of clean faces. Among spectators only two values were checked, water's binding among O on Ru and CO's barrier to burning among O on Rh (with 0.44 of a layer, against the measured 0.5), and the mean absolute error was 0.18 eV (20% of the mean size) in rev-vdW-DF2, 0.33 (37%) in r²SCAN+rVV10, 0.18 (21%) in optB88-vdW and 0.27 (30%) in RPBE. These are too few for a pass.", "A lower arrangement may exist. A fragment that is no step's reactant has seldom had such a start.", "Of 161 random states and tops on covered faces, a search twice as long from another seed found one lower by over 0.1 eV for 29 (18%), by 1.12 eV at most, and only a higher one for 25. It found one for 1 of the 2 that had none.", "In 14 random cases with no spin in the narrower cells, VASP's r²SCAN+rVV10 gave the saddles' heights over their two ends within 0.008 eV of this program's on average (1.0% of their mean size), and 0.04 eV at worst."], "search": "The learned potential PET-MAD relaxed 56 starts, and then 32 changes to the lowest. The starts brought the free molecule down onto the layer or into a hole in it, or took its poses from the clean face, so a lower form may lie behind a barrier. Another learned potential relaxed the lowest again. DFT relaxed 4 of the proposed structures.", "reaction": "Mo(PhMe)2(g) → Mo(PhMe)2*", "its_energy_eV": {"covered": {"rev-vdW-DF2": -0.88, "r²SCAN+rVV10": -1.19, "optB88-vdW": -0.77, "RPBE": 1.75, "range": "2.94 eV, 256% of their mean size (0.42 eV without RPBE)", "signs": "differ, but only by RPBE's"}, "clean": {"rev-vdW-DF2": -2.06, "r²SCAN+rVV10": -2.34, "optB88-vdW": -1.94, "RPBE": 0.04}}, "rise_from_the_clean_face_eV": {"rev-vdW-DF2": 1.18, "r²SCAN+rVV10": 1.15, "optB88-vdW": 1.17, "RPBE": 1.7, "range": "0.55 eV, 42% of their mean size (0.03 eV without RPBE)", "signs": "agree"}, "in_rev-vdW-DF2": {"bonded": "C to 1 Mo (×2); C to 2 Mo (×4)", "bonded_on_the_clean_face": "C to 1 Mo (×3); C to 3 Mo; C to 2 Mo", "bonds_to_the_slab_Å": {"C6–Mo(s)": [2.41], "C7–Mo(s)": [2.44, 2.62], "C9–Mo(s)": [2.41, 2.59], "C11–Mo(s)": [2.28], "C13–Mo(s)": [2.44, 2.59], "C15–Mo(s)": [2.48, 2.64]}, "own_bonds_Å": {"Mo1–C6": 2.27, "C2–C6": 1.52, "Mo1–C7": 2.4, "C6–C7": 1.47, "Mo1–C9": 2.37, "C7–C9": 1.5, "Mo1–C11": 2.21, "C9–C11": 1.47, "Mo1–C13": 2.35, "C11–C13": 1.47, "Mo1–C15": 2.38, "C6–C15": 1.46, "C13–C15": 1.5, "Mo1–C21": 2.24, "C17–C21": 1.5, "Mo1–C22": 2.28, "C21–C22": 1.42, "Mo1–C24": 2.24, "C22–C24": 1.42, "Mo1–C26": 2.26, "C24–C26": 1.44, "Mo1–C28": 2.31, "C26–C28": 1.42, "Mo1–C30": 2.23, "C21–C30": 1.45, "C28–C30": 1.42}, "bader_charge_e": -0.84, "bader_charges_e": {"Mo1": 1.08, "C2": 0.04, "C6": -0.24, "C7": -0.27, "C9": -0.28, "C11": -0.31, "C13": -0.27, "C15": -0.26, "C17": 0.04, "C21": -0.11, "C22": -0.11, "C24": -0.14, "C26": -0.14, "C28": -0.1, "C30": -0.15}, "work_function_eV": {"the_layer_alone": 3.08, "with_it": 3.08}, "wavenumbers_cm-1": "36 39 48 81 99 106 141 162 172 182 206 219 254 268 281 306 312 324 355 359 365 386 391 443 450 469 507 512 531 586 609 692 701 753 756 776 780 792 799 804 824 847 855 867 879 948 956 965 974 978 988 1011 1024 1034 1076 1106 1112 1138 1184 1212 1248 1271 1289 1311 1315 1335 1358 1358 1360 1382 1391 1415 1416 1427 1433 1444 1478 2817 2915 2937 2967 2988 2991 3038 3050 3051 3056 3060 3067 3075 3076 3076 3084", "to_the_nearest_spectators_Å": ["H10–N(l) 2.59", "H14–N(l) 2.71", "C9–N(l) 2.84"], "structure_Å": "Mo1 0.00 0.00 3.90; C2 -1.72 -2.48 2.92; H3 -1.04 -3.18 3.41; H4 -2.32 -3.04 2.18; H5 -2.42 -2.09 3.68; C6 -0.93 -1.34 2.31; C7 0.52 -1.44 2.05; H8 0.99 -2.35 2.44; C9 1.37 -0.21 1.98; H10 2.41 -0.27 2.29; C11 0.76 1.12 2.15; H12 1.36 2.00 2.36; C13 -0.70 1.22 2.01; H14 -1.16 2.16 2.32; C15 -1.53 -0.03 2.08; H16 -2.57 0.07 2.41; C17 -1.39 2.73 5.36; H18 -2.34 2.59 4.83; H19 -0.79 3.48 4.81; H20 -1.62 3.16 6.35; C21 -0.64 1.43 5.49; C22 0.78 1.40 5.53; H23 1.33 2.33 5.36; C24 1.49 0.17 5.56; H25 2.58 0.16 5.49; C26 0.76 -1.07 5.73; H27 1.30 -2.01 5.81; C28 -0.64 -1.03 5.86; H29 -1.20 -1.96 5.97; C30 -1.36 0.19 5.66; H31 -2.45 0.19 5.68; Mo(s) -0.98 -1.42 -0.10; Mo(s) 1.70 -1.42 -0.08; Mo(s) 0.75 1.16 -0.13; Mo(s) -1.94 1.11 -0.09; N(l) 4.66 0.34 1.18; N(l) -1.60 4.59 1.22; N(l) 3.08 -2.32 1.18"}, "run_times": ["a search for a fragment's layers with the learned potential PET-MAD (158 atoms): 1,638 s on 16 vCPUs (AMD EPYC).", "anneals by molecular dynamics, and relaxations with a learned potential, and not DFT (132 atoms): 91 s on one shared H100.", "relaxations with a learned potential, and not DFT, 2 runs (132 to 163 atoms): 2 to 3 s each on one shared H100.", "rev-vdW-DF2 relaxation of a slab in our DFT code, 9 runs (132 to 163 atoms): 108 to 1,776 s each on 16 vCPUs (AMD EPYC).", "rev-vdW-DF2 single point on a slab in our DFT code, with a search for lower electronic states, 2 runs (132 atoms): 95 to 400 s each on 16 vCPUs (AMD EPYC).", "a search for a fragment's poses with the learned potential PET-MAD (131 atoms): 1,387 s on 16 vCPUs (AMD EPYC).", "a search for a fragment's poses among spectators with the learned potential PET-MAD (163 atoms): 907 s on 16 vCPUs (Intel Xeon).", "a run of our DFT code that needed more memory, 2 runs (132 to 163 atoms): 400 to 862 s each on 16 vCPUs (AMD EPYC, Intel Xeon).", "rev-vdW-DF2 single point on a slab in our DFT code, with a search for lower electronic states, 2 runs (132 to 163 atoms): 349 to 460 s each on 32 vCPUs (AMD EPYC, Intel Xeon).", "r²SCAN+rVV10 single point on a slab in our DFT code, with a search for lower electronic states, 2 runs (132 to 163 atoms): 537 to 609 s each on 16 vCPUs (AMD EPYC).", "optB88-vdW single point on a slab in our DFT code, with a search for lower electronic states, 2 runs (132 to 163 atoms): 150 to 213 s each on 16 vCPUs (AMD EPYC).", "RPBE single point on a slab in our DFT code, with a search for lower electronic states, 2 runs (132 to 163 atoms): 139 to 140 s each on 16 vCPUs (AMD EPYC).", "rev-vdW-DF2 force constants of an adsorbate by finite differences in our DFT code, 6 runs (163 atoms): 1,342 to 2,981 s each on 16 vCPUs (AMD EPYC, Intel Xeon)."]}